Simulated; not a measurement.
{"formula": "C5H5F5O2Zn", "space_group": "P-1", "property": "refractive index and optical absorption", "method": {"name": "r²SCAN+rVV10 by independent particles, moved to HSE06's gap, without excitons, local fields, phonons or spin–orbit coupling", "program": "dft", "known_error": "In our tests on 54 crystals with direct gaps over 1.2 eV, it missed the refractive index measured below the gap by 3% on average, while Abbe numbers were about a quarter too high, and absorption near the edge was often only half the measured."}, "notes": ["Local fields would lower the index and the absorption most for light polarised perpendicular to its chains.", "Coordinates of k are in the reciprocal axes of the conventional cell.", "The remaining notes are on the crystal's structure and ground state.", "The gap in r²SCAN+rVV10 is typically 20 to 30% too narrow, by our tests."], "caution": "The crystal's structure or ground state is in some doubt; see the notes after the results.", "structure": {"cell": {"a": 9.345, "b": 9.309, "c": 9.716, "alpha": 63.23, "beta": 84.11, "gamma": 84.44}, "sites": [["Zn", "2i", 0.0785, 0.3812, 0.1691], ["Zn", "2i", 0.4128, 0.3198, 0.0947], ["H", "2i", 0.0495, 0.1063, 0.1941], ["H", "2i", 0.0815, 0.0904, 0.3752], ["H", "2i", 0.1765, 0.9701, 0.6291], ["H", "2i", 0.1723, 0.7989, 0.5981], ["H", "2i", 0.2061, 0.7773, 0.7813], ["H", "2i", 0.3285, 0.1287, 0.3706], ["H", "2i", 0.4013, 0.3733, 0.3923], ["H", "2i", 0.502, 0.1999, 0.5129], ["H", "2i", 0.4202, 0.6627, 0.6651], ["H", "2i", 0.4919, 0.9129, 0.6775], ["C", "2i", 0.0205, 0.1606, 0.2733], ["C", "2i", 0.1415, 0.8467, 0.6818], ["C", "2i", 0.1728, 0.2546, 0.6993], ["C", "2i", 0.1925, 0.4205, 0.6932], ["C", "2i", 0.2146, 0.4091, 0.854], ["C", "2i", 0.2837, 0.6335, 0.0888], ["C", "2i", 0.2961, 0.8026, 0.079], ["C", "2i", 0.313, 0.7972, 0.2378], ["C", "2i", 0.4291, 0.1853, 0.3138], ["C", "2i", 0.4804, 0.2787, 0.3925], ["O", "2i", 0.1139, 0.461, 0.9184], ["O", "2i", 0.1697, 0.5689, 0.1557], ["O", "2i", 0.3336, 0.3454, 0.9048], ["O", "2i", 0.3868, 0.5775, 0.0308], ["F", "2i", 0.0743, 0.5166, 0.6334], ["F", "2i", 0.0681, 0.1814, 0.8055], ["F", "2i", 0.137, 0.2746, 0.5619], ["F", "2i", 0.1783, 0.8968, 0.0185], ["F", "2i", 0.1938, 0.7513, 0.33], ["F", "2i", 0.294, 0.1618, 0.7347], ["F", "2i", 0.3074, 0.4834, 0.5954], ["F", "2i", 0.3408, 0.9433, 0.2183], ["F", "2i", 0.4227, 0.6937, 0.304], ["F", "2i", 0.4129, 0.873, 0.9864]], "relaxed_in": "r²SCAN+rVV10", "starting_structure": "a measured one from the Crystallography Open Database"}, "values": {"refractive_index_at_long_wavelengths": 1.55, "electronic_permittivity": 2.41, "refractive_index_at_589_nm": 1.57, "refractive_index_at_589_nm_by_polarisation": {"at 28° from b": 1.54, "at 53° from c": 1.55, "at 20° from a": 1.62}, "birefringence_at_long_wavelengths": 0.074, "birefringence_at_589_nm": 0.08, "abbe_number": 46, "onset_of_direct_absorption_at_1_per_μm_eV": 4.46, "onset_above_band_gap_eV": 0.06, "onset_of_direct_absorption_at_10_per_μm_eV": 4.65, "direct_absorption_at_589_nm_per_μm": 0, "efficiency_of_an_ideal_solar_cell_0.5_μm_thick_by_direct_absorption_percent": 0.0}, "ground_state": {"method": "r²SCAN+rVV10", "program": "dft", "energy_above_hull_meV_per_atom": 354, "magnetic_order": "none"}, "notes_on_the_results": {"notes": ["Every transition is moved up by 1.02 eV, which makes the least direct gap 4.42 eV, as in HSE06. That is also its band gap, to within 0.02 eV.", "The transition across r²SCAN+rVV10's least direct gap, at a point near k = (−0.22, 0.47, 0.24), is forbidden or nearly so: its Kane energy 2|p|²/m is under 0.01 eV. The first transition at that point whose mean Kane energy is 1 eV or more lies 1.96 eV higher.", "Some polarisation reaches 1 per μm at 4.44 eV, and at 4.99 eV all of them do, a spread of 0.55 eV. The first polarisation lies at 30° from b and the last nearly perpendicular to the bc plane, 66° apart. In between, the strongest absorption falls back to 1.4 per μm, at 4.86 eV.", "Up to 11 eV, the mean ε₂, smoothed by 0.1 eV, has peaks of 0.41 at 5.1 eV, 0.98 at 6.6 eV, 1.7 at 7.5 eV and 1.3 at 10.1 eV.", "The onsets share the error of HSE06's gap. In our tests on crystals other than halides to which it gave 4 to 6 eV, HSE06 missed 14 measured band gaps by 0.4 eV on average, nearly always too narrow, and 28 edges of absorption by as much, either way.", "The remaining notes are on the crystal's structure and ground state.", "The crystal's relaxation moved far from the starting structure.", "Its volume ends 10% smaller than in the measured structure from which it began. The calculation leaves out thermal and zero-point expansion."]}, "run_times": {"this_property": ["HSE06 single point with band energies (72 atoms, 8 k-points, bands at 5 k-points): 42 s on 32 vCPUs (Intel Xeon).", "r²SCAN+rVV10 single point with independent-particle optics (72 atoms, 3×3×3 k-mesh, 346 bands, k·p interpolation between the k-points): 62 s on 16 vCPUs (AMD EPYC).", "r²SCAN+rVV10 single point with independent-particle optics (72 atoms, 3×3×3 k-mesh, 1 k-point for the optics, 102 empty bands): 63 s on 16 vCPUs (AMD EPYC).", "Together these used 56 vCPU-minutes."]}}